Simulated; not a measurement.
{"formula": "Sr3Ag2Sn7", "space_group": "P2/m", "property": "orbital make-up of the electronic states", "method": {"name": "r²SCAN, with Löwdin's projections of the states", "program": "our DFT code", "known_error": "In our tests on 61 crystals, our DFT code and VASP agreed within 0.05 eV on a centre and 1 point on a share nine times in ten, but another choice of orbitals often changes a share by 10 to 60% of itself, and typically moves a centre by 0.1 eV, or by 0.3 for an early metal's d and 0.7 for a metal's p."}, "notes": ["Our DFT code projects the states on free atoms' orbitals, made orthogonal by Löwdin's method, and our own script averages over energy, so counts and shares are approximate.", "A shell's centre is the mean energy of the middle 80% of its filled states, over all its element's atoms, and its marks are the means around their 10% and 90% points. Its count includes its share of the bonds, so a formally empty shell has one too.", "Energies are from the Fermi level, and states are counted down to −12 eV, or −17 for Sn 5s and Sn 5p. A shell may have gaps between its marks, so its centre is a mean and needn't be a level. Weight in a distant band can pull a mark far out, and the centre too.", "Densities of states are of both spins, and are converged to about 5%, except beside narrow peaks and in dips. Those at the Fermi level are averaged over about 0.1 eV, so beside a steep edge they take in its tail.", "The rest of the states lies in shells that aren't named, such as most elements' outer s, or in no orbital, as between the atoms. Most metals' empty p shells aren't projected on, so their neighbours' counts and shares take in part of that weight.", "The empty d shell of Sr is projected on for the shares, and not for the counts.", "The d shell of Sr is wide enough to take in part of the neighbours' states, so its weight at the Fermi level can be too high.", "These states are calculated without spin–orbit coupling, which would split Sn 5p.", "The remaining notes are on the crystal's structure and ground state.", "r²SCAN puts grey tin, the reference for Sn, about 0.1 eV per atom too far below white tin, the metal (against the real difference in Mehl et al., arXiv:2010.07168). So a metal's formation energy can be about 0.1 eV too high for each Sn atom, as our fit to measured intermetallics also finds, with a wide scatter. That changes its energy above the hull only where elemental Sn is a competing phase."], "structure": {"cell": {"a": 4.757, "b": 4.798, "c": 15.09, "beta": 99.05}, "sites": [["Sr", "1a", 0, 0, 0], ["Sr", "2n", 0.3189, 0.5, 0.6382], ["Ag", "2m", 0.1344, 0, 0.2667], ["Sn", "1e", 0.5, 0.5, 0], ["Sn", "2m", 0.2238, 0, 0.4473], ["Sn", "2m", 0.4163, 0, 0.8336], ["Sn", "2n", 0.0808, 0.5, 0.1654]], "relaxed_in": "r²SCAN", "starting_structure": "a calculated one from the Alexandria database"}, "values": {"filled_shells": {"Ag 4d": {"electrons_per_atom": 9.8, "centre_eV": -5.4, "lower_mark_eV": -6.2, "upper_mark_eV": -4.5}, "Sn 5s": {"electrons_per_atom": 1.6, "centre_eV": -7.14, "lower_mark_eV": -9.4, "upper_mark_eV": -2.4}, "Sn 5p": {"electrons_per_atom": 3.0, "centre_eV": -2.52, "lower_mark_eV": -6.6, "upper_mark_eV": -0.6}}, "states_at_the_fermi_level_per_eV_per_atom": 0.33, "mean_states_per_eV_per_atom_in_ranges_from_the_fermi_level": {"−1.5 to 0 eV": 0.47, "−0.3 to 0 eV": 0.41, "0 to 0.3 eV": 0.36, "0 to 1.5 eV": 0.38}, "shares_at_the_fermi_level_percent": {"Sn 5p": 61, "Sr 4d": 22, "Sn 5s": 10, "Ag 4d": 3, "the rest": 5}, "states_at_the_fermi_level_per_eV_per_atom_of_its_element": {"Sr 4d": 0.29, "Ag 4d": 0.057, "Sn 5s": 0.055, "Sn 5p": 0.35}}, "ground_state": {"method": "r²SCAN", "program": "our DFT code", "energy_above_hull_meV_per_atom": 55, "magnetic_order": "none"}, "notes_on_the_results": {"notes": ["Within 1.5 eV of the Fermi level the density of states, per eV and atom and averaged over about 0.1 eV, is highest (0.55) at −1.40 eV. Within 1.5 eV of the Fermi level it is lowest (0.24) at +0.40 eV.", "The remaining notes are on the crystal's structure and ground state.", "The crystal's structure is within 0.1 Å of space group Cmmm."]}, "run_times": {"this_property": ["Our DFT code, r²SCAN single point with density of states, 2 runs (12 atoms, 192 k-points, 980-point k-mesh for the density of states): 55 to 68 s each on 16 vCPUs (AMD EPYC).", "Of these, the runs added for the analysis of the shells (methods run: r²SCAN) used 18 vCPU-minutes.", "Of these, the runs added for the analysis of the Fermi level (methods run: r²SCAN) used 15 vCPU-minutes.", "A calculation may also rest on runs that weren't added for it."]}}